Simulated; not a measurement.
{"formula": "ZrSnF6", "space_group": "Cmme", "property": "Bader charges", "method": {"name": "r²SCAN+rVV10, with Bader's analysis of the density", "program": "our DFT code", "known_error": "In our tests on over 100 crystals, our DFT code's and VASP's mean charges of an element differed by 0.01 e in the median, and by about 0.3 e at most, in perchlorates, where our DFT code's match a calculation with all the electrons."}, "notes": ["A Bader charge is not an oxidation state: in a salt it's usually smaller, and in an alloy it also counts how the atoms share the space.", "Our own script averages the atoms' charges, and gives any maximum of the density on a bond between two like atoms of a non-metal or metalloid to those atoms.", "The values leave out spin–orbit coupling.", "The remaining notes are on the crystal's structure and ground state.", "The gap of a halide in r²SCAN+rVV10 is typically 25 to 35% too narrow, by our tests."], "caution": "The crystal's structure or ground state is in some doubt; see the notes after the results.", "structure": {"cell": {"a": 7.385, "b": 11.405, "c": 5.23}, "sites": [["Zr", "4a", 0.25, 0, 0], ["Sn", "4g", 0, 0.25, 0.4847], ["F", "8m", 0, 0.0626, 0.8222], ["F", "16o", 0.1813, 0.1319, 0.2494]], "relaxed_in": "r²SCAN+rVV10", "starting_structure": "a guess, made by putting other elements into another crystal's structure, and relaxing or resizing it with learned potentials"}, "values": {"mean_charges_e": {"Zr": 2.9, "Sn": 1.7, "F": -0.77}, "mean_basin_volumes_Å3": {"Zr": 9.3, "Sn": 19.4, "F": 13.5}}, "ground_state": {"method": "r²SCAN+rVV10", "program": "our DFT code", "energy_above_hull_meV_per_atom": 7, "magnetic_order": "none"}, "notes_on_the_results": {"notes": ["The remaining notes are on the crystal's structure and ground state.", "The crystal lies 7 meV per atom above another structure of this formula, a measured one (COD 1567866) in space group P2/c."]}, "run_times": {"this_property": ["Our DFT code, r²SCAN+rVV10 single point with Bader charges (16 atoms, 192 k-points): 8 s on 16 vCPUs (Intel Xeon)."]}}